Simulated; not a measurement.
{"property": "binding of a point defect to a dislocation", "host": "BAs", "host_structure": "zinc-blende", "dislocation": "30° Shockley partial", "burgers_vector": "1/6⟨112⟩, 1.95 Å long", "line": "⟨110⟩", "glide_plane": "{111}", "core": "B core", "form": "glide set, with its core atoms paired along the line", "defect": "Fe in place of B", "series": ["Substitutes for B, and its vacancy, at the 30° Shockley partial (B core) in BAs, by defect", "Fe in place of B at the dislocations of BAs, by dislocation"], "definition": "The defect's energy in the perfect crystal less that at its best place found at the core, each over the same cell without it, so that a positive value means attraction. The defect is defined by the atoms added and removed, and may take any shape. The main value has the Fermi level at the middle of each method's own gap, and on each side the charge that HSE06 makes stable there, among those found. The cores' own bands keep their filling.", "cell": "A periodic cell of 576 atoms, 13.5 Å long along the line, has two straight dislocations of opposite sign, joined by a ribbon of intrinsic stacking fault. Each lies 16 Å from the nearest other, and the cell was strained to cancel its mean stress, except along the line. The two cores are chemically unlike, and can carry opposite charges, which shifts each one's electrostatic potential. One dislocation takes the defect.", "method": "Plane-wave PAW DFT in our DFT code, at 0 K, with no vibrations or spin–orbit coupling. Every run has a cutoff of 330 eV (the middle of its fade, and below the program's default for many elements), with our DFT code's larger frozen core for As, and Gaussian smearing of 0.01 eV. r²SCAN relaxed the structures, at its own lattice. The values in HSE06 and a dielectric-dependent r²SCAN hybrid (10.7% exact exchange, which is 1/ε∞ in r²SCAN) are single points on those. Each supercell's energy follows our DFT code's search for lower electronic states, magnetic ones included. The reference is a perfect supercell of 576 atoms with the same length along the line. Forces are under 0.02 eV/Å, at the k-point (¼, ¼, ¼). Charged cells have Kumagai and Oba's correction, with r²SCAN's static permittivity (a mean of 9.4), and the two cells are aligned by the potential at the atoms farthest from the cores. A charge counts only where our own test finds its carriers bound to the defect, and not spread through the cell or along a core. A carrier that only a hybrid's own relaxation would trap is missed.", "search": "At the core the learned potential PET-OMat made 62 relaxations, from unlike sites and from random leaps. At each charge of the main search another learned potential relaxed 42 starts. DFT relaxed 13 structures: the lowest of those and some sites picked for their strain or bonding, and at other charges its own lowest and some with a bond opened, and some from forms that were found for like defects or in other cells. The perfect crystal was searched likewise, with 10 in DFT, some from forms that were found in another supercell. At the charge 0 in the perfect crystal, HSE06 was also run on a structure of higher spin (4 As at 2.29 Å), which in r²SCAN has 5 μB and lies 0.10 eV above the best. Each hybrid that ran at that charge takes the lower of the two, which in HSE06 is that structure.", "known_errors": "This kind of calculation missed its small check against measurements. In Si, r²SCAN binds neutral O 44% and neutral B 90% more strongly than measured, and neutral Au 53% more weakly, though measurements average over sites. A weaker check of sites, mostly against images of nitride alloys, passed with 9 of 10: in eight cases in GaN, AlN and diamond (four from one experiment) r²SCAN puts the solute on the observed side of the core, as its size alone would, and in GaN it picks the dislocation that gathers more Al, but not the one that gathers more Mg. Binding energies in other hosts, and the charge levels, are unchecked. In 15 repeats, a cell with 1.8 times the atoms changed r²SCAN's binding by 0.025 eV (3%) on average, and by up to 0.08 eV (20%) for a charged dopant in GaAs. In 5, a longer line changed it by 0.016 eV (1%) on average. In 29 random cases, two searches from different seeds, one twice as wide and neither with exchanges of atoms, gave main values within 0.05 eV in 25. For a vacancy and an interstitial in SiC they differed by 0.6 and 0.7 eV (19 and 66%). In 6 cases the energy at some charge differed by over 0.1 eV, so the other charges and the levels are less sure. On 67 bindings in 14 semiconductors, r²SCAN in VASP differed by 0.024 eV (2%) on average, and at most by 0.18 eV (43%), for Cu in InP. That leaves out five in which VASP ended in another spin state, and those in which it gave no value. In 58 tests of r²SCAN, PBEsol and RPBE on small cells, these settings gave forces within 0.5% of those at 600 eV with the default cores.", "doubts": ["Some of these results are doubtful; see the notes after them."], "charge": {"at_the_core": 0, "in_the_perfect_crystal": -1}, "binding_energy_eV": {"r²SCAN": 1.12, "HSE06": 0.98, "dielectric-dependent r²SCAN hybrid": 1.02}, "by_charge": {"+1": {"r²SCAN at the core": "2 B + 4 As at 2.08–2.56 Å, 2.0 μB", "r²SCAN in the perfect crystal": "4 As at 2.21 Å, 0.0 μB", "binding_eV": {"r²SCAN": 1.17}}, "0": {"r²SCAN at the core": "4 As at 2.28–2.32 Å, 3.0 μB", "r²SCAN in the perfect crystal": "4 As at 2.20–2.22 Å, 1.0 μB", "binding_eV": {"r²SCAN": 1.25, "HSE06": 1.33}}, "−1": {"r²SCAN at the core": "4 As at 2.24–2.29 Å, 2.0 μB", "r²SCAN in the perfect crystal": "4 As at 2.26 Å, 4.0 μB", "binding_eV": {"r²SCAN": 0.95, "HSE06": 0.68}}, "−2": {"r²SCAN at the core": "not calculated", "r²SCAN in the perfect crystal": "4 As at 2.22–2.23 Å, 3.0 μB"}}, "charge_levels": {"about": "Transitions between the charges that count, in eV above the perfect crystal's valence edge, so with no shallow, hydrogen-like ones. HSE06 has only the charges that r²SCAN makes stable, or nearly so, in or near its gap, at the core or in the crystal. The core's are given only within the window in which the clean core stays neutral, as judged by the clean array's bands and by opening a bond to trap two carriers.", "r²SCAN": {"crystal's_gap": 1.4, "in_the_perfect_crystal": {"+1/0": 0.23, "0/−1": 0.57, "−1/−2": 1.37}, "window": [0.11, 0.7], "at_the_core": {"+1/0": 0.16}, "binding_eV_with_the_Fermi_level_at_the_window's_ends": [1.17, 1.12]}, "HSE06": {"crystal's_gap": 1.84, "in_the_perfect_crystal": {"0/−1": 0.58}, "window": [0.12, 1.16], "at_the_core": {"+1/0": 0.18}, "binding_eV_with_the_Fermi_level_at_the_window's_ends": [1.39, 0.74]}}, "by_place": {"about": "r²SCAN's binding at each unlike place that it relaxed, with the charge 0 there and in the perfect crystal.", "columns": ["x from the core's middle (Å)", "y", "the clean site's volume (% over the crystal's)", "nearest atoms", "binding (eV)"], "rows": [[1.6, -2.4, 6.6, "4 As at 2.28–2.32 Å, with 3 μB, for 1 in the crystal", 1.25], [0.6, 0.4, -7.4, "2 B + 4 As at 2.08–2.53 Å, with 3 μB, for 1 in the crystal", 1.16], [-0.3, 0.4, -8.0, "2 B + 4 As at 2.06–2.54 Å, with 3 μB, for 1 in the crystal", 1.06], [-8.7, 8.5, 0.0, "4 As at 2.29 Å, with 5 μB, for 1 in the crystal", "between the dislocations"]]}, "structures_in_r²SCAN": {"about": "Of the main states. Atoms are given in Å from the guest, with z along the line, and at the core y normal to {111}. The crystal's nearest neighbours are 2.07 Å apart. A Löwdin charge depends on its basis, and suits only a comparison of the two places.", "clean_core": {"period_ang": 6.77, "in_6.77_ang_of_line": {"rings_of_3_4_5_or_7_atoms": {"5": 3}, "atoms_without_their_four_usual_neighbours": {"B bonded to 3 As and 1 B": 2}}, "shortest_and_longest_bonds_ang": {"B–As": [2.0, 2.19], "B–B": [1.82, 1.82]}, "least_and_greatest_bond_angle_deg": [87, 130]}, "at_the_core": {"ang_from_the_core's_middle": 2.9, "side": "away from the extra half-plane (stretched)", "clean_site's_Voronoi_volume_percent_over_the_crystal's": 6.6, "clean_site's_neighbours": {"As": 4}, "electron's_potential_energy_at_the_clean_site_over_the_far_atoms'_eV": -0.07, "nearest_atoms": "4 As at 2.28–2.32 Å", "ang_off_its_site": 0.12, "host_atoms_that_moved_over_0.3_bonds": 0, "Lowdin_charge_e": 0.76, "moment_added_to_the_cell_muB": 3.0, "guest's_Hirshfeld_moment_muB": 2.62, "atoms": ["Fe 0.00 0.00 0.00", "As 0.22 2.17 0.65", "As 1.11 -0.95 -1.75", "As 1.19 -0.75 1.83", "As -2.16 -0.74 -0.43", "B 1.20 2.66 -1.22", "B -3.05 -0.05 1.28", "B 0.08 -0.12 -3.36", "B 3.06 -0.15 -1.55", "B 1.02 -2.85 1.64", "B 0.12 -0.05 3.46", "B -2.01 -2.84 -0.28", "As 0.32 1.95 -3.01", "B 1.03 -2.97 -1.77", "B -1.50 2.93 1.54", "B 3.14 -0.12 1.87", "As -1.93 -0.71 3.06"]}, "in_the_perfect_crystal": {"nearest_atoms": "4 As at 2.26 Å", "ang_off_its_site": 0.01, "host_atoms_that_moved_over_0.3_bonds": 0, "Lowdin_charge_e": 0.81, "moment_added_to_the_cell_muB": 4.0, "guest's_Hirshfeld_moment_muB": 3.03, "charge_correction_eV": 0.09, "atoms": ["Fe 0.00 0.00 0.00", "As 1.08 -0.75 1.84", "As 1.07 -0.77 -1.84", "As 0.01 2.26 0.01", "As -2.13 -0.76 -0.01", "B -2.97 -0.01 1.70", "B -0.98 2.81 -1.70", "B 0.02 -0.01 3.43", "B 0.02 -0.02 -3.43", "B 2.97 -0.01 -1.72", "B 1.00 -2.80 1.72", "B -0.98 2.82 1.71", "B -2.99 -0.02 -1.71", "B 1.98 2.82 0.01", "B -2.00 -2.81 -0.01", "B 2.98 -0.01 1.74", "B 1.00 -2.81 -1.74"]}}, "notes_on_the_results": {"doubts": ["In r²SCAN the clean cell would itself take up charge at that Fermi level, so the neutral line isn't the true reference there.", "Our DFT code warned of changed_orbitals in r²SCAN."]}, "run_times": ["r²SCAN relaxation of the host alone in the dipole's cell, with a search for lower electronic states, in our DFT code (576 atoms): 33 s on one H100.", "a search of a defect's sites and shapes, with the learned potential PET-OMat, 2 runs (576 atoms): 139 to 182 s each on 16 vCPUs (Intel Xeon).", "r²SCAN relaxation of the defect in the dipole's cell, with a search for lower electronic states, in our DFT code, 13 runs (576 atoms): 42 to 155 s each on one H100.", "relaxations with a learned potential, and not DFT, 7 runs (576 atoms): 3 to 8 s each on one shared H100.", "r²SCAN relaxation of the host after the guest has left, in the dipole's cell, with a search for lower electronic states, in our DFT code (576 atoms): 22 s on one H100.", "HSE06 single point of the defect in the dipole's cell, with a search for lower electronic states, in our DFT code, 3 runs (576 atoms): 95 to 174 s each on one H100.", "HSE06 single point of the host alone in the dipole's cell, with a search for lower electronic states, in our DFT code (576 atoms): 39 s on one H100.", "r²SCAN relaxation of carriers that the clean core traps, in the dipole's cell, with a search for lower electronic states, in our DFT code, 2 runs (576 atoms): 32 to 42 s each on one H100.", "dielectric-dependent r²SCAN hybrid single point of the defect in the dipole's cell, with a search for lower electronic states, in our DFT code (576 atoms): 111 s on one H100.", "dielectric-dependent r²SCAN hybrid single point of the host alone in the dipole's cell, with a search for lower electronic states, in our DFT code (576 atoms): 48 s on one H100.", "r²SCAN relaxation of the host alone in the perfect supercell, with a search for lower electronic states, in our DFT code (576 atoms): 20 s on one H100.", "r²SCAN relaxation of the defect in the perfect supercell, with a search for lower electronic states, in our DFT code, 10 runs (576 atoms): 37 to 173 s each on one H100.", "HSE06 single point of the defect in the perfect supercell, with a search for lower electronic states, in our DFT code, 5 runs (576 atoms): 73 to 564 s each on one H100.", "HSE06 single point of the host alone in the perfect supercell, with a search for lower electronic states, in our DFT code (576 atoms): 38 s on one H100.", "dielectric-dependent r²SCAN hybrid single point of the defect in the perfect supercell, with a search for lower electronic states, in our DFT code (576 atoms): 256 s on one H100.", "dielectric-dependent r²SCAN hybrid single point of the host alone in the perfect supercell, with a search for lower electronic states, in our DFT code (576 atoms): 47 s on one H100."]}